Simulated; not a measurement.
{"formula": "MgMnCr4Se8", "space_group": "F-43m", "property": "dielectric response", "method": {"name": "r²SCAN finite displacements for the vibrations and the Born charges, by forces and Berry phases, and HSE06 perturbation theory for the electronic permittivity, at 0 K, in its magnetic order", "program": "dft", "known_error": "In our tests of this method on magnetic insulators in which HSE06 gave a value, most of them with a U, the electronic permittivity was typically 5% from the measured one (12 crystals, whose mean errors reached 10%), and the static one typically 7% (15, many measured at room temperature, whose mean errors reached 21%)."}, "notes": ["Perturbation theory here doesn't take r²SCAN with spin, so the electronic permittivity is HSE06's, on the same structure.", "The indices and the reflectance, at normal incidence, hold well below the gap and above the vibrations, and the polarisability is by Clausius and Mossotti's relation.", "Tensors have x along a and y in the plane of a and b, and a Born tensor is that of the atom at its site's listed position, with a row for each direction of the field. An element's sites are numbered in the structure's order.", "The listed frequencies are harmonic, at Γ and transverse, with each degenerate set given once. Stability away from Γ wasn't calculated.", "The static permittivity is for a cell that keeps its shape, so it leaves out any part from a piezoelectric strain.", "The remaining notes are on the crystal's structure and ground state.", "r²SCAN can choose the wrong magnetic order, or give one to a crystal that really has none."], "caution": "Some of these results are doubtful; see the notes after them.", "structure": {"cell": {"a": 10.688}, "sites": [["Mg", "4a", 0, 0, 0], ["Mn", "4c", 0.25, 0.25, 0.25], ["Cr", "16e", 0.6253, 0.6253, 0.6253], ["Se", "16e", 0.3859, 0.3859, 0.3859], ["Se", "16e", 0.8628, 0.8628, 0.8628]], "relaxed_in": "r²SCAN", "starting_structure": "a guess, made by putting other elements into another crystal's structure, and relaxing or resizing it with learned potentials"}, "values": {"static_permittivity": 10.6, "electronic_permittivity": 8.29, "ionic_permittivity": 2.29, "refractive_index": 2.88, "principal_refractive_indices": [2.879, 2.879, 2.879], "birefringence": 0.0, "reflectance_below_the_gap": 0.235, "electronic_polarisability_Å3_per_formula_unit": 51.6, "static_permittivity_tensor": [[10.6, 0, 0], [0, 10.6, 0], [0, 0, 10.6]], "electronic_permittivity_tensor": [[8.29, 0, 0], [0, 8.29, 0], [0, 0, 8.29]], "born_charges_e": [{"site": "Mg", "mean": 2.22}, {"site": "Mn", "mean": 2.01}, {"site": "Cr", "mean": 2.03, "tensor": [[2.03, 0.72, 0.72], [0.72, 2.03, 0.72], [0.72, 0.72, 2.03]]}, {"site": "Se1", "mean": -1.45, "tensor": [[-1.45, -0.06, -0.06], [-0.06, -1.45, -0.06], [-0.06, -0.06, -1.45]]}, {"site": "Se2", "mean": -1.64, "tensor": [[-1.64, 0.05, 0.05], [0.05, -1.64, 0.05], [0.05, 0.05, -1.64]]}], "infrared_active_frequencies_cm-1": [104, 122, 171, 220, 254, 282, 295], "permittivity_that_each_adds": [0.21, 0.02, 0.0, 0.11, 1.29, 0.0, 0.65], "other_optical_frequencies_cm-1": [91, 137, 145, 146, 203, 222, 232, 239, 289], "highest_polar_longitudinal_frequency_cm-1": 312}, "ground_state": {"method": "r²SCAN", "program": "dft", "energy_above_hull_meV_per_atom": 0, "magnetic_order": "ferromagnetic"}, "notes_on_the_results": {"notes": ["Of the 2.29 that the ions add to the mean permittivity, 1.29 comes from the vibration at 254 cm⁻¹ (kinetic energy 71% Cr and 24% Se), 0.65 from that at 295 cm⁻¹ (67% Mg and 29% Se) and 0.21 from that at 104 cm⁻¹ (56% Se, 29% Mn and 13% Cr). The polar vibrations' mean frequency, weighted by what each adds and taken over inverse squares, is 212 cm⁻¹.", "The lowest optical vibration's kinetic energy is 75% Se and 25% Cr, and the highest one's 67% Mg and 29% Se.", "Where the gap without exact exchange is narrow or closed, as it is here, HSE06's electronic permittivity can be far off.", "For comparison, the crystal was relaxed again and calculated wholly in PBEsol, with a U of 2.8 eV on Cr and 3.9 eV on Mn. Its volume there is 0.4% smaller. Its gap on the k-mesh is then 0.40 eV. That gives a mean electronic permittivity of 11.00 and a static one of 12.8, with the lowest vibration at 82 cm⁻¹. That relaxation, and any run in PBEsol with phonons or Berry phases, count in this record's times, but not in its values.", "The remaining notes are on the crystal's structure and ground state.", "The gap depends on the magnetic order: on the k-points of the final runs in r²SCAN, an order with opposed spins at +14.4 meV per Mn or Cr atom has a gap about 0.4 eV wider than the given order's.", "Without a U, the gap in r²SCAN of a compound with moments on an open d shell can be several times too narrow."]}, "run_times": {"this_property": ["r²SCAN finite-difference Γ-point phonons with their ground state (14 atoms, 4×4×4 k-mesh, spin-polarised): 2.1 min on 16 vCPUs (Intel Xeon).", "r²SCAN single point with Berry-phase polarisation (14 atoms, 5×5×5 k-mesh, spin-polarised): 63 s on 4 vCPUs (Intel Xeon).", "r²SCAN single point with Berry-phase polarisation, 8 runs (14 atoms, 5×5×5 k-mesh, spin-polarised): 24 to 48 s each on 16 vCPUs, summing to 4.5 min.", "HSE06 single point (14 atoms, 3×3×3 k-mesh, spin-polarised): 40 s on 16 vCPUs (Intel Xeon).", "HSE06 DFPT permittivity and Born charges with their ground state (14 atoms, 3×3×3 k-mesh, further k-points of its own for the field's response, spin-polarised): 6.1 min on 32 vCPUs (Intel Xeon).", "PBEsol+U single point, 9 runs (14 atoms, spin-polarised): from 7 s (16 k-points, light settings) to 20 s (128 k-points) on 4 vCPUs (AMD EPYC), summing to 2.0 min.", "PBEsol+U relaxation (14 atoms, 4×4×4 k-mesh, spin-polarised, 5 steps): 26 s on 4 vCPUs (AMD EPYC).", "PBEsol+U search for the lowest filling of the orbitals (14 atoms, 2×2×2 k-mesh, spin-polarised, light settings): 12 s on 4 vCPUs (AMD EPYC).", "PBEsol+U single point with band energies, 3 runs (14 atoms, 5×5×5 k-mesh, spin-polarised): from 26 s (bands at 6 k-points) to 45 s (bands at 33 k-points) on 4 vCPUs (AMD EPYC), summing to 1.7 min.", "PBEsol+U DFPT Γ-point phonons, permittivity and Born charges with their ground state (14 atoms, 4×4×4 k-mesh, further k-points of its own for the field's response, spin-polarised): 2.5 min on 16 vCPUs (Intel Xeon).", "Together these used 6.2 vCPU-hours."]}}